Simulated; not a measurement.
{"film": "amorphous Ga–Zn oxide (Ga:Zn = 1:1)", "defect": "an added O₂ molecule", "series": "O₂ molecules in amorphous Ga–Zn oxide (Ga:Zn = 1:1), from site to site", "method": "Plane-wave PAW DFT in our DFT code, at the one k-point (¼, ¼, ¼) and at the film's own fixed lattice. r²SCAN found the structures, with the middle of a smooth cutoff at 330 eV in the searches and then at 540 eV. HSE06, DD-PBE0 and HISS are single points at those structures, at 510 eV. DD-PBE0 has 1/ε∞ = 0.306 of exact exchange, by the film's calculated ε∞, and HISS is a double range-separated hybrid. An even number of electrons was relaxed without spin, and then tested for a lower magnetic state in r²SCAN, but not in the hybrids. \"HSE06, relaxed\" is no single point, but has each structure converged again in HSE06. At each charge DFT relaxed starting structures about the site. Where a first round of those gave a form of the wanted sort, with an even number of electrons, a learned potential proposed more. The lowest form of that sort was taken, which needn't be the lowest in the cell. Where hops were searched, it then settled, step by step, into any lower minimum that it reaches with its charge kept, either over less than 0.2 eV or, if that minimum is no hop away, by a way no higher than its lowest hop. The film wasn't annealed about it. The two added O stay bonded: as a molecule at 0, a superoxide at −1 and a peroxide at −2. Unlike other even forms, the molecule was relaxed with spin, as a triplet, and has to keep at least 1.4 of its spin of 2 on its own atoms. Two separate added O may lie lower, and so may the charge −4, as two oxide ions. The first starts lay within about 3.5 Å of the chosen O, and were followed wherever they relaxed to. No dispersion correction was added, which would lower a molecule's energy in the film. Its turning and rattling are treated as harmonic vibrations, which is crude in a wide void. A formation energy has the Fermi level at the same method's conduction edge, counts O from ½O₂ at rest, and has Kumagai and Oba's correction for a charge's images. A level (q/q′) is the Fermi level at which those charges' lowest forms tie. Unless they say otherwise, levels are counted from the same method's conduction edge in the perfect cell, with its atoms at rest, so a positive one is in the band. The valence edge is that cell's highest filled level, and a level under it means that the holes would rather be in the band. Two charges' forms may lie at different places, and what is calculated from both then includes the energy of that move. The edges are from a 2×2×2 mesh through Γ. Electrons that spread over more than a quarter of the atoms are the band's, and give no value. Atoms' charges and spins, lengths and harmonic wavenumbers are r²SCAN's, the last with all but the defect's own atoms held. A free energy adds the ideal gases, those atoms' modes and an O₂'s spin states, less the chosen O's three modes for each O of the film that those atoms include or replace, and no other change in the film's vibrations or edges. To see whether the glass itself had relaxed, each of r²SCAN's forms was undone and relaxed, which can miss a gain. A form one hop away wasn't, and may include one. It's the end of a hop that was recorded, and others may end lower. In, Ga and Zn count as bonded to O, F or N within 2.65, 2.35 and 2.5 Å, and to Cl within 0.35 more. Two anions are bonded within 2.1 Å, or 2.3 with Cl. A metal's count of O leaves out an added O₂. Its bond to O is broken or made if it passes that length by 0.15 Å on both sides. Coordinates are in Å from the middle of the defect's anions, or from the O that has most of a lone hole, as are a form's distances to the chosen site and to other forms. The film's change leaves out any atom that is added or taken out, with its bonds.", "film's_making": "The film is modelled by 8 cubic, periodic and stoichiometric cells of 162 atoms, with no surface and no hydrogen of their own. A learned potential cooled each from a melt, at 10 K/ps from 1,900 to 700 K, at no pressure. r²SCAN relaxed the cells to zero pressure, though a cube keeps a shear stress of about 1 GPa, and aged them: it put a vacancy (neutral, and +2) or a proton at each O, or a hydride beside each metal atom, relaxed, undid that and relaxed again, and kept any form that was over 0.04 eV lower with no O–O or metal–metal bond. A wider search can still find lower ones. A sputtered or ALD film isn't made so, and its structure may differ.", "known_errors": "At 30 sites of ten such defects in three compositions, r²SCAN's search was repeated with up to twice the starts and other random shakes. Of their 55 forms, 51 kept their energy within 0.05 eV. The other four differed by 0.3 to 0.5 eV (20 to 35% of r²SCAN's mean gap), two each way, so a search can miss a lower form. In cells four times as large, relaxed again in r²SCAN at the lower cutoff and with no new search, 55 formation energies moved by 0.13 eV, and 39 levels by 0.12 (root mean squares; both about 9% of that gap). Those of charged added O, of two holes and of two trapped electrons moved by up to 0.5. At the same structures, 16 r²SCAN levels differed in VASP by 0.04 eV, and 47 formation energies by 0.08 (root mean squares; 3 and 6% of that gap). From each method's conduction edge, 27 two-electron levels of added O, and of N, F or Cl in an O's place, lay on average 0.60 eV higher in r²SCAN than in the RPA with G₀W₀'s edge, and 0.42 higher in HSE06 (20 and 14% of G₀W₀'s gap). DD-PBE0's and HISS's differed from the RPA's by 2 and 4% of it (root mean squares).", "lab_check": "No energy or level of this defect in an amorphous film was compared with a measurement, so those and their trends with composition are unchecked. We found no sound measured energy of a peroxide of In, Ga or Zn. In crystals, the enthalpies of making Li₂O₂, SrO₂ and BaO₂ from their metals' oxides and O₂ were compared with measured ones, at 298 K and with r²SCAN's harmonic modes. HSE06's were too high by 0.29 eV for each added O (a root mean square; 49% of their size), which misses our bar of 0.2 eV, DD-PBE0's by 49%, HISS's by 41% and r²SCAN's by 27%. HSE06's changes between metals were off by 17% of the measured changes, within our bar of 50%. HSE06's gap of amorphous InGaZnO₄ is 21% under measured ones, and DD-PBE0's and HISS's are 8 to 9% over.", "cell": {"atoms": "Ga36 Zn36 O90", "side_Å": 12.71, "film's_density_g/cm³": 5.17}, "site": "cell 3, site 139, an O that was chosen beside its cell's widest void", "cell's_gap_eV": {"r²SCAN": 1.62, "HSE06": 2.84, "DD-PBE0": 4.11, "HISS": 3.76, "HSE06, relaxed": 2.87}, "calculated_static_permittivity_in_the_correction": 10.8, "charges": [{"charge": "0", "starting_structures": "28, of which 2 shared their charge with a band, or had another spin on the molecule", "it_is": "a triplet O₂ molecule", "bonds": ["O–O at 1.207 Å"], "its_anions": [{"atom": "O", "its_metals_(and_how_many_O_each_has)": "none", "Bader_charge_e": -0.04, "spin": 0.94}, {"atom": "O", "its_metals_(and_how_many_O_each_has)": "none", "Bader_charge_e": -0.06, "spin": 0.92}], "from_the_chosen_site_Å": 2.68, "film's_change": {"furthest_move": "O by 0.20 Å"}, "its_own_atoms'_wavenumbers_cm⁻¹": [1578, 190, 176, 136, 129, 84], "formation_energy_eV": {"r²SCAN": 0.41, "HSE06": 0.81, "DD-PBE0": 0.77, "HISS": 0.72, "HSE06, relaxed": 0.8}, "to_add_for_a_free_energy_eV": {"against": "0.2 bar of O₂", "100 °C": 0.62, "250 °C": 0.84}}, {"charge": "−1", "starting_structures": "14", "it_is": "a superoxide ion", "bonds": ["O–O at 1.330 Å"], "its_anions": [{"atom": "O", "its_metals_(and_how_many_O_each_has)": "Ga at 2.14 Å (4 O), Zn at 2.19 Å (3 O)", "Bader_charge_e": -0.42, "spin": 0.42}, {"atom": "O", "its_metals_(and_how_many_O_each_has)": "Ga at 1.95 Å (3 O), Zn at 2.30 Å (5 O)", "Bader_charge_e": -0.42, "spin": 0.4}], "from_the_chosen_site_Å": 3.46, "film's_change": {"furthest_move": "O by 2.08 Å", "move_over_0.5_Å": "2 O, 3 Zn and 1 Ga", "bonds_broken": "1 Ga–O and 1 Zn–O", "bonds_made": "4 Zn–O"}, "its_own_atoms'_wavenumbers_cm⁻¹": [1110, 526, 367, 279, 215, 212], "formation_energy_eV": {"r²SCAN": -0.45, "HSE06": -0.22, "DD-PBE0": -0.77, "HISS": -0.67, "HSE06, relaxed": -0.28}, "of_which_the_images'_correction_in_r²SCAN_eV": 0.09, "to_add_for_a_free_energy_eV": {"against": "0.2 bar of O₂"}}, {"charge": "−2", "starting_structures": "40", "it_is": "a peroxide ion", "bonds": ["O–O at 1.481 Å"], "its_anions": [{"atom": "O", "its_metals_(and_how_many_O_each_has)": "Ga at 1.99 Å (4 O), Zn at 2.21 Å (5 O)", "Bader_charge_e": -0.67}, {"atom": "O", "its_metals_(and_how_many_O_each_has)": "Ga at 1.85 Å (3 O), Zn at 2.00 Å (3 O), Zn at 2.44 Å (5 O)", "Bader_charge_e": -0.76}], "from_the_chosen_site_Å": 3.27, "film's_change": {"furthest_move": "O by 2.13 Å", "move_over_0.5_Å": "2 O, 2 Zn and 1 Ga", "bonds_broken": "1 Ga–O and 1 Zn–O", "bonds_made": "3 Zn–O"}, "atoms_within_3.5_Å_xyz": "O -0.61 -0.29 -0.29; O 0.61 0.29 0.29; Ga 0.07 1.64 1.44; Zn -0.01 1.05 -1.94; Ga -0.04 -2.01 -1.11; Zn 2.04 -0.98 0.89; O 0.97 -0.79 -2.24; O 1.13 -2.56 0.23; O -0.23 2.74 -0.77; O -0.27 0.60 3.04; O -1.94 -2.17 -1.34; O 1.80 2.13 1.71; O -3.14 -0.41 1.04; Zn -2.11 -0.25 2.60; O -1.42 2.67 1.50; O 2.04 1.92 -1.93", "its_own_atoms'_wavenumbers_cm⁻¹": [904, 624, 440, 320, 250, 240], "highest_filled_Kohn–Sham_level,_where_it's_over_the_valence_edge_and_lies_at_the_defect,_from_the_conduction_edge_eV": {"r²SCAN": -0.88, "HSE06": -2.12, "DD-PBE0": -3.42, "HISS": -3.15, "HSE06, relaxed": -2.02}, "formation_energy_eV": {"r²SCAN": -0.99, "HSE06": -1.12, "DD-PBE0": -2.24, "HISS": -2.1, "HSE06, relaxed": -1.18}, "of_which_the_images'_correction_in_r²SCAN_eV": 0.47, "to_add_for_a_free_energy_eV": {"against": "0.2 bar of O₂", "100 °C": 0.78}}], "between_the_charges'_forms_in_r²SCAN_Å": {"0 and −1": 5.8, "0 and −2": 5.5, "−1 and −2": 0.4}, "levels_from_the_conduction_edge_eV": {"(0/−2)": {"r²SCAN": -0.7, "HSE06": -0.96, "DD-PBE0": -1.51, "HISS": -1.41, "HSE06, relaxed": -0.99}, "(0/−1)": {"r²SCAN": -0.86, "HSE06": -1.03, "DD-PBE0": -1.55, "HISS": -1.39, "HSE06, relaxed": -1.08}, "(−1/−2)": {"r²SCAN": -0.54, "HSE06": -0.9, "DD-PBE0": -1.47, "HISS": -1.43, "HSE06, relaxed": -0.9}}, "correlation_energy_U,_the_second_electron's_level_less_the_first's_eV": {"r²SCAN": 0.32, "HSE06": 0.13, "DD-PBE0": 0.08, "HISS": -0.04, "HSE06, relaxed": 0.17}, "stablest_of_these_charges_at_the_conduction_edge,_before_any_hop": {"r²SCAN": "−2", "HSE06": "−2", "DD-PBE0": "−2", "HISS": "−2", "HSE06, relaxed": "−2"}, "those_methods_agree_on_it": true, "note_on_the_runs": "A run of rough relaxations has up to four, with the time of all and the steps of the longest.", "run_times": ["rough r²SCAN relaxations of a search, in our DFT code, 7 runs (164 atoms): 473 to 1,453 s each on 8 vCPUs (AMD EPYC, Intel Xeon).", "rough r²SCAN relaxations of a search, in our DFT code, 30 runs (162 to 164 atoms): 77 to 3,375 s each on 4 vCPUs (AMD EPYC, Intel Xeon).", "relaxations with a learned potential, and not DFT, 2 runs (164 atoms): 6 s each on one shared H100.", "r²SCAN relaxation and single point, in our DFT code (164 atoms): 367 s on 16 vCPUs (AMD EPYC).", "single points in HSE06, DD-PBE0, HISS, with the search for lower states, in our DFT code, 4 runs (162 to 164 atoms): 46 to 125 s each on one H100.", "HSE06 relaxation and single point, in our DFT code, 4 runs (162 to 164 atoms): 20 to 71 s each on one H100.", "r²SCAN force constants by finite differences, in our DFT code, 4 runs (162 to 164 atoms): 679 to 1,416 s each on 8 vCPUs (Intel Xeon).", "r²SCAN relaxation and single point, in our DFT code, 3 runs (162 to 164 atoms): 425 to 582 s each on 8 vCPUs (AMD EPYC, Intel Xeon).", "the molecule O₂ in each method, in our DFT code (2 atoms): 79 s on one H200.", "single points in r²SCAN, HSE06, DD-PBE0, HISS, with the search for lower states, in our DFT code (162 atoms): 125 s on one H100.", "single points in HSE06, with the search for lower states, in our DFT code (162 atoms): 37 s on one H100."]}